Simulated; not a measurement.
{"formula": "SiC", "space_group": "P3m1", "property": "shifts of the vibrations at Γ with pressure", "method": {"name": "harmonic modes at Γ, from force constants by perturbation theory in r²SCAN, in cells with 2% less and more volume, with the shape and atoms relaxed", "program": "Our DFT code, with our own scripts for the modes and their slopes", "known_error": "In our tests on 14 insulators without moments, half of 62 measured slopes, all under 10 cm⁻¹ per GPa, were met within 0.4, and nine in ten within 1.1."}, "notes": ["A Grüneisen parameter is −d ln ν/d ln V, and a slope is that times the frequency over the bulk modulus, both at zero pressure and 0 K.", "Polar modes are taken at their transverse frequencies.", "In our tests, two codes' Grüneisen parameters differed by up to 0.15 for lines above 170 cm⁻¹, and mostly by up to 0.4 for those from 90 to 150, and none under 90 was compared.", "The remaining notes are on the crystal's structure and ground state.", "The gap in r²SCAN is typically 20 to 30% too narrow, by our tests."], "caution": "The crystal's structure or ground state is in some doubt; see the notes after the results.", "structure": {"cell": {"a": 3.078, "c": 12.593}, "sites": [["Si", "1a", 0, 0, 0], ["Si", "1a", 0, 0, 0.4005], ["Si", "1b", "1/3", "2/3", 0.2001], ["Si", "1b", "1/3", "2/3", 0.6005], ["Si", "1c", "2/3", "1/3", 0.8003], ["C", "1a", 0, 0, 0.15], ["C", "1a", 0, 0, 0.5509], ["C", "1b", "1/3", "2/3", 0.3505], ["C", "1b", "1/3", "2/3", 0.7505], ["C", "1c", "2/3", "1/3", 0.9503]], "relaxed_in": "r²SCAN", "starting_structure": "a calculated one from the Materials Project"}, "values": {"highest_mode_slope_cm-1_per_GPa": 4.5, "highest_mode_gruneisen_parameter": 1.08, "least_gruneisen_parameter_of_modes_from_50_cm-1": -0.03, "modes": [{"frequency_cm-1": 172, "symmetry": "E", "allowed_in": "Raman and infrared", "gruneisen_parameter": 0.15, "slope_cm-1_per_GPa": 0.1, "kinetic_energy_and_motion": "Si 72%, C 28%"}, {"frequency_cm-1": 173, "symmetry": "E", "allowed_in": "Raman and infrared", "gruneisen_parameter": 0.17, "slope_cm-1_per_GPa": 0.1, "kinetic_energy_and_motion": "Si 72%, C 28%"}, {"frequency_cm-1": 259, "symmetry": "E", "allowed_in": "Raman and infrared", "gruneisen_parameter": -0.03, "slope_cm-1_per_GPa": 0.0, "kinetic_energy_and_motion": "Si 74%, C 26%"}, {"frequency_cm-1": 263, "symmetry": "E", "allowed_in": "Raman and infrared", "gruneisen_parameter": 0.01, "slope_cm-1_per_GPa": 0.0, "kinetic_energy_and_motion": "Si 74%, C 26%"}, {"frequency_cm-1": 336, "symmetry": "A1", "allowed_in": "Raman and infrared", "gruneisen_parameter": 1.09, "slope_cm-1_per_GPa": 1.6, "kinetic_energy_and_motion": "Si 73%, C 27%"}, {"frequency_cm-1": 337, "symmetry": "A1", "allowed_in": "Raman and infrared", "gruneisen_parameter": 1.09, "slope_cm-1_per_GPa": 1.6, "kinetic_energy_and_motion": "Si 73%, C 27%"}, {"frequency_cm-1": 570, "symmetry": "A1", "allowed_in": "Raman and infrared", "gruneisen_parameter": 1.0, "slope_cm-1_per_GPa": 2.5, "kinetic_energy_and_motion": "Si 90%"}, {"frequency_cm-1": 578, "symmetry": "A1", "allowed_in": "Raman and infrared", "gruneisen_parameter": 1.01, "slope_cm-1_per_GPa": 2.6, "kinetic_energy_and_motion": "Si 90%"}, {"frequency_cm-1": 766, "symmetry": "E", "allowed_in": "Raman and infrared", "gruneisen_parameter": 1.31, "slope_cm-1_per_GPa": 4.4, "kinetic_energy_and_motion": "C 74%, Si 26%; stretches Si–C"}, {"frequency_cm-1": 775, "symmetry": "E", "allowed_in": "Raman and infrared", "gruneisen_parameter": 1.28, "slope_cm-1_per_GPa": 4.4, "kinetic_energy_and_motion": "C 74%, Si 26%; stretches Si–C"}, {"frequency_cm-1": 788, "symmetry": "E", "allowed_in": "Raman and infrared", "gruneisen_parameter": 1.19, "slope_cm-1_per_GPa": 4.1, "kinetic_energy_and_motion": "C 72%, Si 28%; stretches Si–C"}, {"frequency_cm-1": 788, "symmetry": "A1", "allowed_in": "Raman and infrared", "gruneisen_parameter": 1.13, "slope_cm-1_per_GPa": 3.9, "kinetic_energy_and_motion": "C 70%, Si 30%; stretches Si–C"}, {"frequency_cm-1": 789, "symmetry": "E", "allowed_in": "Raman and infrared", "gruneisen_parameter": 1.19, "slope_cm-1_per_GPa": 4.1, "kinetic_energy_and_motion": "C 72%, Si 28%; stretches Si–C"}, {"frequency_cm-1": 800, "symmetry": "E", "allowed_in": "Raman and infrared", "gruneisen_parameter": 1.13, "slope_cm-1_per_GPa": 4.0, "kinetic_energy_and_motion": "C 70%, Si 30%; stretches Si–C"}, {"frequency_cm-1": 865, "symmetry": "A1", "allowed_in": "Raman and infrared", "gruneisen_parameter": 1.11, "slope_cm-1_per_GPa": 4.2, "kinetic_energy_and_motion": "C 90%; stretches Si–C"}, {"frequency_cm-1": 868, "symmetry": "A1", "allowed_in": "Raman and infrared", "gruneisen_parameter": 1.11, "slope_cm-1_per_GPa": 4.2, "kinetic_energy_and_motion": "C 90%; stretches Si–C"}, {"frequency_cm-1": 942, "symmetry": "A1", "allowed_in": "Raman and infrared", "gruneisen_parameter": 1.08, "slope_cm-1_per_GPa": 4.5, "kinetic_energy_and_motion": "C 73%, Si 27%; stretches Si–C"}, {"frequency_cm-1": 944, "symmetry": "A1", "allowed_in": "Raman and infrared", "gruneisen_parameter": 1.08, "slope_cm-1_per_GPa": 4.5, "kinetic_energy_and_motion": "C 73%, Si 27%; stretches Si–C"}], "bulk_modulus_GPa": 228, "percent_change_of_axes_for_1_percent_of_volume": {"a": 0.33, "c": 0.33}}, "measured": ["Measured on SiC (phase not stated): bulk modulus 220 GPa (approximate).", "Measured on SiC (phase not stated): bulk modulus 211 GPa.", "Measured on SiC (3C zinc blende, F-43m): bulk modulus 237 GPa (powder XRD in diamond anvil cell)."], "ground_state": {"method": "r²SCAN", "program": "our DFT code", "energy_above_hull_meV_per_atom": 0, "magnetic_order": "none"}, "notes_on_the_results": {"notes": ["A separate calculation of its harmonic spectrum, by frozen waves, found no imaginary mode at its own wavevectors.", "The remaining notes are on the crystal's structure and ground state.", "Another structure of this formula is level with the crystal within the error of its estimate. The estimate rests on a stored DFT result in VASP's r²SCAN, shifted by a fit to the scale of our DFT code's r²SCAN. Only the shift depends on a structure that a learned potential relaxed."]}, "run_times": {"this_property": ["Our DFT code, r²SCAN relaxation in a fixed cell, 5 runs (10 atoms, 432 k-points): from 5 s (1 step) to 9 s (2 steps) on 16 vCPUs (AMD EPYC), summing to 38 s.", "Our DFT code, r²SCAN DFPT Γ-point phonons with their ground state, 3 runs (10 atoms, 144 k-points): 10 to 11 s each on 16 vCPUs (AMD EPYC), summing to 31 s.", "Together these used 18 vCPU-minutes."]}}